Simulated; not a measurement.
{"formula": "K2YbI4", "space_group": "I4/mmm", "property": "refractive index and optical absorption", "method": {"name": "r²SCAN with spin–orbit coupling, by independent particles, with the shift that would give HSE06's gap without the coupling, and without excitons, local fields or phonons", "program": "dft", "known_error": "We have no test on compounds of ytterbium, and in our tests on 54 other crystals with direct gaps over 1.2 eV, it missed the refractive index measured below the gap by 3% on average."}, "notes": ["Each transition is smeared by 0.1 eV, which limits how well an onset is placed.", "HSE06 puts ytterbium's filled 4f levels too high, so a gap that starts from them is too narrow, and far too narrow with the coupling.", "The remaining notes are on the crystal's structure and ground state.", "r²SCAN binds trivalent Yb too weakly, by about 0.6 eV for each Yb atom beyond its usual error, and divalent YbCl₂ by 0.4, in our tests against measurement.", "r²SCAN puts ytterbium's filled 4f states too high, so the real gap may be much wider than r²SCAN's.", "With spin–orbit coupling a gap in r²SCAN+rVV10 is usually too narrow, so it needn't be nearer the real one than the gap without."], "caution": "Some of these results are doubtful; see the notes after them.", "values": {"refractive_index_at_long_wavelengths": 1.75, "electronic_permittivity": 3.07, "refractive_index_at_589_nm": 1.82, "refractive_index_at_589_nm_by_polarisation": {"across c": 1.84, "along c": 1.77}, "birefringence_at_long_wavelengths": 0.037, "birefringence_at_589_nm": 0.078, "abbe_number": null, "onset_of_direct_absorption_at_1_per_μm_eV": 2.52, "onset_above_band_gap_eV": 0.0, "onset_of_direct_absorption_at_10_per_μm_eV": 6.75, "direct_absorption_at_589_nm_per_μm": 0, "efficiency_of_an_ideal_solar_cell_0.5_μm_thick_by_direct_absorption_percent": 11.4}, "structure": {"cell": {"a": 6.007, "c": 17.688}, "sites": [["K", "4e", 0, 0, 0.3651], ["Yb", "2a", 0, 0, 0], ["I", "4c", 0, 0.5, 0], ["I", "4e", 0, 0, 0.1733]], "relaxed_in": "r²SCAN+rVV10", "starting_structure": "a calculated one from the Alexandria database"}, "ground_state": {"method": "r²SCAN+rVV10", "program": "dft", "energy_above_hull_meV_per_atom": 92, "magnetic_order": "none"}, "notes_on_the_results": {"notes": ["The shift to HSE06's gap, of 2.06 eV, is probably set by d or f levels. It would then be false for the other transitions, and this spectrum far from the real one.", "Every transition is moved up by 2.06 eV, which without the coupling would make the least direct gap 3.06 eV, as in HSE06. The coupling narrows r²SCAN's least direct gap by 0.54 eV, to 0.46 eV, which the shift makes 2.52 eV. It narrows r²SCAN's band gap by 0.54 eV, and the same change turns the 3.06 eV in HSE06 into 2.52 eV.", "Some polarisation reaches 1 per μm at 2.52 eV, and at 3.27 eV all of them do, a spread of 0.75 eV. By axis, it is first reached at 2.52 eV across c and 3.27 eV along c.", "Up to 10 eV, the mean ε₂, smoothed by 0.1 eV, has peaks of 0.50 at 2.7 eV, 0.80 at 3.5 eV and 0.54 at 4.8 eV.", "The mean index rises by 0.1447 from 656 to 486 nm, for an Abbe number of 5.7, which doesn't count, since the crystal absorbs at or near those wavelengths.", "Sunlight (AM1.5G) offers 5.9 mA/cm² above the band gap of 2.52 eV, of which a film 500 nm thick on a mirror, with no reflection at its front, absorbs 5.6. With only the radiative loss of a perfect absorber with that gap, a film's efficiency would be 11.4%. That is as uncertain as the absorption near the edge.", "Without the coupling, by the same functional and shift, absorption would reach 1 per μm at 3.07 eV, which is 0.01 eV above its band gap of 3.06 eV; the spread between polarisations would be 0.69 eV; the index at 589 nm would be 1.78; the Abbe number would be 19.3; a film's efficiency would be 3.6%.", "The shift exceeds the unshifted direct gap with the coupling, so the strength of the absorption near the edge is uncertain. r²SCAN misplaces the f levels of Yb, so the transitions from or to them are unreliable."]}, "run_times": {"this_property": ["r²SCAN single point, 2 runs (7 atoms): 14 s (32 k-points) and 19 s (147 k-points) on 4 vCPUs (Intel Xeon).", "r²SCAN single point with band energies, 2 runs (7 atoms, 32 k-points): 13 s (bands at 4 k-points) and 25 s (bands at 39 k-points) on 4 vCPUs (Intel Xeon).", "HSE06 single point with band energies (7 atoms, 75 k-points, bands at 4 k-points): 1.9 min on 16 vCPUs (Intel Xeon).", "r²SCAN+SOC single point with band energies (7 atoms, 32 k-points, with a search for the band edges over many further k-points): 10 s on 16 vCPUs (Intel Xeon).", "r²SCAN+SOC single point with independent-particle optics (7 atoms, 147 k-points, 3,969-point k-mesh for the optics, 116 empty bands): 99 min on 16 vCPUs (Intel Xeon).", "r²SCAN single point with independent-particle optics (7 atoms, 147 k-points, 3,969-point k-mesh for the optics, 113 bands): 55 s on 16 vCPUs (Intel Xeon).", "r²SCAN single point with independent-particle optics (7 atoms, 75 k-points, 113 bands, k·p interpolation between the k-points): 64 s on 4 vCPUs (Intel Xeon).", "Together these used 27 vCPU-hours."]}}